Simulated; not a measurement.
{"material": "amorphous Zn₀.₇Sc₀.₃O₁.₁₅ on 4H-SiC", "family": "amorphous insulators on GaN and silicon carbide", "design": {"channel": "4H-SiC", "host": "Zn", "guest": "Sc", "share": 0.3, "nitrogen": 0}, "what": "one periodic stack of amorphous Zn₀.₇Sc₀.₃O₁.₁₅ and 4H-SiC(0001), with two interfaces", "formula": "Sc16Zn38C120H24O74Si120", "method": "Quenched from the melt with the learned potential PET-MAD, and partly relaxed in r²SCAN with the channel's inner planes held. The barriers use this stack's line-up, HSE06 edges for the channel, and dielectric-dependent PBE0 edges for the vibrating glass. The channel is two mirrored halves, whose backs are capped with hydrogen and face each other across a gap.", "check_against_measurements": {"summary": "Barriers for holes were compared with 18 photoemission values from three groups, mostly of simple oxides on GaN. A change of insulator within one group's values was 0.63 eV off, against 1.03 eV for predicting no change, but among the metal oxides alone it was hardly better than predicting no change. Barriers for electrons failed the same check (1.6 eV off, no better than no change), and oxynitrides, the interface's own dipole and the other properties are unchecked.", "properties": {"barrier for holes": {"bar": "missed, with an error in a change of 0.63 eV, where 0.5 was allowed and predicting no change gives 1.03", "least_change_taken_as_resolved": "0.65 eV"}}, "failed": {"barrier for electrons": "an error in a change of 1.63 eV, against a bar of 0.50 and 1.60 for predicting no change"}}, "known_limit": "Against 12 measured cases on GaN and SiC, ten of this method's conduction edges were within about 0.8 eV, as often high as low. MgO's was about 3 eV too low, and that of an oxide of Al and Ti 1.5 eV too high. So a change in the barrier for electrons between insulators was no better than predicting none.", "caveats": ["By our own rule, a cell is partly crystallised if its cations' strongest Bragg peak is over half a perfect crystal's. Glassy ones have 0.15 to 0.4 of it, and some lie between.", "The hybrid's gaps of these glasses can miss those of real films by about 2 eV either way. Silica's is 9.9 eV against a measured 8.9 (Afanas'ev and Stesmans, 2000), and MgO's barriers on GaN are 2.3 eV for holes and 0.1 for electrons, against a measured 1.2 and 2.8 (Supardan and colleagues, 2019)."], "quench_ps": 14.7, "partly_crystallised": false, "strongest_bragg_peak_of_the_cations": 0.246, "barriers_ev": {"electrons": -1.311, "holes": 2.171}, "r2scan_gap_at_one_k_point_ev": 1.309, "largest_force_left_ev_angstrom": 0.12, "structure_from_learned_potential": {"lattice_angstrom": [[9.228, 5.328, 0.0], [-9.228, 5.328, 0.0], [0.0, 0.0, 45.592]], "sites_fractional": [["Si", 0.0009, 0.5001, 0.6025], ["Si", 0.1705, 0.8345, 0.6012], ["Si", 0.0038, 0.0016, 0.6011], ["Si", 0.1692, 0.3359, 0.6005], ["Si", 0.3366, 0.6686, 0.6001], ["Si", 0.3371, 0.1686, 0.601], ["Si", 0.5027, 0.5022, 0.6009], ["Si", 0.672, 0.8362, 0.6011], ["Si", 0.5048, 0.0052, 0.6014], ["Si", 0.6707, 0.336, 0.6023], ["Si", 0.8364, 0.669, 0.6013], ["Si", 0.8361, 0.1674, 0.6026], ["C", 0.1678, 0.6665, 0.5875], ["C", 0.3369, 0.0024, 0.5873], ["C", 0.17, 0.1687, 0.5876], ["C", 0.3359, 0.5013, 0.5868], ["C", 0.5043, 0.837, 0.5878], ["C", 0.5035, 0.3351, 0.5877], ["C", 0.669, 0.6683, 0.5872], ["C", 0.8373, 0.0024, 0.5875], ["C", 0.6712, 0.1701, 0.5879], ["C", 0.8357, 0.5016, 0.5881], ["C", 0.0033, 0.835, 0.5874], ["C", 0.0014, 0.334, 0.5878], ["Si", 0.1663, 0.6663, 0.5461], ["Si", 0.334, 0.0004, 0.546], ["Si", 0.1671, 0.1668, 0.5459], ["Si", 0.3336, 0.5001, 0.5457], ["Si", 0.5008, 0.8342, 0.5461], ["Si", 0.5007, 0.3335, 0.5461], ["Si", 0.6669, 0.6669, 0.546], ["Si", 0.8339, 0.0005, 0.5461], ["Si", 0.6676, 0.1675, 0.5463], ["Si", 0.8337, 0.5, 0.5464], ["Si", 0.0004, 0.8335, 0.546], ["Si", 0.9998, 0.3333, 0.5463], ["C", 0.1667, 0.5, 0.5322], ["C", 0.3333, 0.8333, 0.5322], ["C", 0.1667, 1.0, 0.5322], ["C", 0.3333, 0.3333, 0.5322], ["C", 0.5, 0.6667, 0.5322], ["C", 0.5, 0.1667, 0.5322], ["C", 0.6667, 0.5, 0.5322], ["C", 0.8333, 0.8333, 0.5322], ["C", 0.6667, 1.0, 0.5322], ["C", 0.8333, 0.3333, 0.5322], ["C", 0.0, 0.6667, 0.5322], ["C", 0.0, 0.1667, 0.5322], ["Si", 0.1667, 0.5, 0.4906], ["Si", 0.3333, 0.8333, 0.4906], ["Si", 0.1667, 1.0, 0.4906], ["Si", 0.3333, 0.3333, 0.4906], ["Si", 0.5, 0.6667, 0.4906], ["Si", 0.5, 0.1667, 0.4906], ["Si", 0.6667, 0.5, 0.4906], ["Si", 0.8333, 0.8333, 0.4906], ["Si", 0.6667, 1.0, 0.4906], ["Si", 0.8333, 0.3333, 0.4906], ["Si", 0.0, 0.6667, 0.4906], ["Si", 0.0, 0.1667, 0.4906], ["C", 0.1667, 0.6667, 0.4768], ["C", 0.3333, 0.0, 0.4768], ["C", 0.1667, 0.1667, 0.4768], ["C", 0.3333, 0.5, 0.4768], ["C", 0.5, 0.8333, 0.4768], ["C", 0.5, 0.3333, 0.4768], ["C", 0.6667, 0.6667, 0.4768], ["C", 0.8333, 0.0, 0.4768], ["C", 0.6667, 0.1667, 0.4768], ["C", 0.8333, 0.5, 0.4768], ["C", 0.0, 0.8333, 0.4768], ["C", 0.0, 0.3333, 0.4768], ["Si", 0.1667, 0.6667, 0.4354], ["Si", 0.3333, 0.0, 0.4354], ["Si", 0.1667, 0.1667, 0.4354], ["Si", 0.3333, 0.5, 0.4354], ["Si", 0.5, 0.8333, 0.4354], ["Si", 0.5, 0.3333, 0.4354], ["Si", 0.6667, 0.6667, 0.4354], ["Si", 0.8333, 0.0, 0.4354], ["Si", 0.6667, 0.1667, 0.4354], ["Si", 0.8333, 0.5, 0.4354], ["Si", 0.0, 0.8333, 0.4354], ["Si", 0.0, 0.3333, 0.4354], ["C", 1.0, 0.5, 0.4217], ["C", 0.1667, 0.8333, 0.4217], ["C", 0.0, 0.0, 0.4217], ["C", 0.1667, 0.3333, 0.4217], ["C", 0.3333, 0.6667, 0.4217], ["C", 0.3333, 0.1667, 0.4217], ["C", 0.5, 0.5, 0.4217], ["C", 0.6667, 0.8333, 0.4217], ["C", 0.5, 1.0, 0.4217], ["C", 0.6667, 0.3333, 0.4217], ["C", 0.8333, 0.6667, 0.4217], ["C", 0.8333, 0.1667, 0.4217], ["Si", 1.0, 0.5, 0.3802], ["Si", 0.1667, 0.8333, 0.3802], ["Si", 0.0, 0.0, 0.3802], ["Si", 0.1667, 0.3333, 0.3802], ["Si", 0.3333, 0.6667, 0.3802], ["Si", 0.3333, 0.1667, 0.3802], ["Si", 0.5, 0.5, 0.3802], ["Si", 0.6667, 0.8333, 0.3802], ["Si", 0.5, 1.0, 0.3802], ["Si", 0.6667, 0.3333, 0.3802], ["Si", 0.8333, 0.6667, 0.3802], ["Si", 0.8333, 0.1667, 0.3802], ["C", 0.1667, 0.6667, 0.3663], ["C", 0.3333, 0.0, 0.3663], ["C", 0.1667, 0.1667, 0.3663], ["C", 0.3333, 0.5, 0.3663], ["C", 0.5, 0.8333, 0.3663], ["C", 0.5, 0.3333, 0.3663], ["C", 0.6667, 0.6667, 0.3663], ["C", 0.8333, 0.0, 0.3663], ["C", 0.6667, 0.1667, 0.3663], ["C", 0.8333, 0.5, 0.3663], ["C", 0.0, 0.8333, 0.3663], ["C", 0.0, 0.3333, 0.3663], ["H", 0.1667, 0.6667, 0.3429], ["H", 0.3333, 0.0, 0.3429], ["H", 0.1667, 0.1667, 0.3429], ["H", 0.3333, 0.5, 0.3429], ["H", 0.5, 0.8333, 0.3429], ["H", 0.5, 0.3333, 0.3429], ["H", 0.6667, 0.6667, 0.3429], ["H", 0.8333, 0.0, 0.3429], ["H", 0.6667, 0.1667, 0.3429], ["H", 0.8333, 0.5, 0.3429], ["H", 0.0, 0.8333, 0.3429], ["H", 0.0, 0.3333, 0.3429], ["Si", 0.0017, 0.5003, 0.0003], ["Si", 0.1649, 0.836, 0.9994], ["Si", 0.0, 0.0084, 0.9999], ["Si", 0.1657, 0.335, 0.9999], ["Si", 0.3322, 0.6718, 0.9992], ["Si", 0.3333, 0.1709, 0.9997], ["Si", 0.5029, 0.5065, 0.0006], ["Si", 0.6645, 0.8376, 0.9989], ["Si", 0.499, 0.0052, 0.9989], ["Si", 0.6664, 0.3388, 0.9989], ["Si", 0.8355, 0.6726, 0.999], ["Si", 0.8293, 0.1678, 0.9995], ["C", 0.1661, 0.6703, 0.0137], ["C", 0.3319, 0.0024, 0.013], ["C", 0.1677, 0.1707, 0.014], ["C", 0.3328, 0.504, 0.0131], ["C", 0.4989, 0.8379, 0.0133], ["C", 0.5, 0.3374, 0.0139], ["C", 0.6694, 0.6727, 0.0133], ["C", 0.8313, 0.0024, 0.0136], ["C", 0.6648, 0.1707, 0.0133], ["C", 0.8346, 0.5044, 0.0129], ["C", 0.0004, 0.839, 0.013], ["C", 0.9986, 0.3329, 0.0137], ["Si", 0.1668, 0.6675, 0.0551], ["Si", 0.3331, 0.0002, 0.0548], ["Si", 0.167, 0.1674, 0.0552], ["Si", 0.3331, 0.5006, 0.0549], ["Si", 0.4998, 0.8343, 0.0548], ["Si", 0.5, 0.3339, 0.0551], ["Si", 0.6675, 0.668, 0.0549], ["Si", 0.8327, 0.0002, 0.055], ["Si", 0.6662, 0.1673, 0.0548], ["Si", 0.8333, 0.5007, 0.0547], ["Si", 1.0, 0.8342, 0.0548], ["Si", 0.9997, 0.3329, 0.0551], ["C", 0.1667, 0.5, 0.0689], ["C", 0.3333, 0.8333, 0.0689], ["C", 0.1667, 1.0, 0.0689], ["C", 0.3333, 0.3333, 0.0689], ["C", 0.5, 0.6667, 0.0689], ["C", 0.5, 0.1667, 0.0689], ["C", 0.6667, 0.5, 0.0689], ["C", 0.8333, 0.8333, 0.0689], ["C", 0.6667, 1.0, 0.0689], ["C", 0.8333, 0.3333, 0.0689], ["C", 0.0, 0.6667, 0.0689], ["C", 0.0, 0.1667, 0.0689], ["Si", 0.1667, 0.5, 0.1105], ["Si", 0.3333, 0.8333, 0.1105], ["Si", 0.1667, 1.0, 0.1105], ["Si", 0.3333, 0.3333, 0.1105], ["Si", 0.5, 0.6667, 0.1105], ["Si", 0.5, 0.1667, 0.1105], ["Si", 0.6667, 0.5, 0.1105], ["Si", 0.8333, 0.8333, 0.1105], ["Si", 0.6667, 1.0, 0.1105], ["Si", 0.8333, 0.3333, 0.1105], ["Si", 0.0, 0.6667, 0.1105], ["Si", 0.0, 0.1667, 0.1105], ["C", 0.1667, 0.6667, 0.1243], ["C", 0.3333, 0.0, 0.1243], ["C", 0.1667, 0.1667, 0.1243], ["C", 0.3333, 0.5, 0.1243], ["C", 0.5, 0.8333, 0.1243], ["C", 0.5, 0.3333, 0.1243], ["C", 0.6667, 0.6667, 0.1243], ["C", 0.8333, 0.0, 0.1243], ["C", 0.6667, 0.1667, 0.1243], ["C", 0.8333, 0.5, 0.1243], ["C", 0.0, 0.8333, 0.1243], ["C", 0.0, 0.3333, 0.1243], ["Si", 0.1667, 0.6667, 0.1657], ["Si", 0.3333, 0.0, 0.1657], ["Si", 0.1667, 0.1667, 0.1657], ["Si", 0.3333, 0.5, 0.1657], ["Si", 0.5, 0.8333, 0.1657], ["Si", 0.5, 0.3333, 0.1657], ["Si", 0.6667, 0.6667, 0.1657], ["Si", 0.8333, 0.0, 0.1657], ["Si", 0.6667, 0.1667, 0.1657], ["Si", 0.8333, 0.5, 0.1657], ["Si", 0.0, 0.8333, 0.1657], ["Si", 0.0, 0.3333, 0.1657], ["C", 1.0, 0.5, 0.1794], ["C", 0.1667, 0.8333, 0.1794], ["C", 0.0, 0.0, 0.1794], ["C", 0.1667, 0.3333, 0.1794], ["C", 0.3333, 0.6667, 0.1794], ["C", 0.3333, 0.1667, 0.1794], ["C", 0.5, 0.5, 0.1794], ["C", 0.6667, 0.8333, 0.1794], ["C", 0.5, 1.0, 0.1794], ["C", 0.6667, 0.3333, 0.1794], ["C", 0.8333, 0.6667, 0.1794], ["C", 0.8333, 0.1667, 0.1794], ["Si", 1.0, 0.5, 0.2209], ["Si", 0.1667, 0.8333, 0.2209], ["Si", 0.0, 0.0, 0.2209], ["Si", 0.1667, 0.3333, 0.2209], ["Si", 0.3333, 0.6667, 0.2209], ["Si", 0.3333, 0.1667, 0.2209], ["Si", 0.5, 0.5, 0.2209], ["Si", 0.6667, 0.8333, 0.2209], ["Si", 0.5, 1.0, 0.2209], ["Si", 0.6667, 0.3333, 0.2209], ["Si", 0.8333, 0.6667, 0.2209], ["Si", 0.8333, 0.1667, 0.2209], ["C", 0.1667, 0.6667, 0.2347], ["C", 0.3333, 0.0, 0.2347], ["C", 0.1667, 0.1667, 0.2347], ["C", 0.3333, 0.5, 0.2347], ["C", 0.5, 0.8333, 0.2347], ["C", 0.5, 0.3333, 0.2347], ["C", 0.6667, 0.6667, 0.2347], ["C", 0.8333, 0.0, 0.2347], ["C", 0.6667, 0.1667, 0.2347], ["C", 0.8333, 0.5, 0.2347], ["C", 0.0, 0.8333, 0.2347], ["C", 0.0, 0.3333, 0.2347], ["H", 0.1667, 0.6667, 0.2582], ["H", 0.3333, 0.0, 0.2582], ["H", 0.1667, 0.1667, 0.2582], ["H", 0.3333, 0.5, 0.2582], ["H", 0.5, 0.8333, 0.2582], ["H", 0.5, 0.3333, 0.2582], ["H", 0.6667, 0.6667, 0.2582], ["H", 0.8333, 0.0, 0.2582], ["H", 0.6667, 0.1667, 0.2582], ["H", 0.8333, 0.5, 0.2582], ["H", 0.0, 0.8333, 0.2582], ["H", 0.0, 0.3333, 0.2582], ["O", 0.1627, 0.1874, 0.6914], ["O", 0.6221, 0.5535, 0.7481], ["O", 0.0123, 0.4942, 0.9649], ["Zn", 0.4657, 0.5878, 0.7663], ["O", 0.0397, 0.1874, 0.7508], ["O", 0.1809, 0.8408, 0.6367], ["O", 0.8571, 0.0035, 0.6895], ["O", 0.3465, 0.5769, 0.8551], ["O", 0.2111, 0.0407, 0.7516], ["Zn", 0.2753, 0.8928, 0.8228], ["O", 0.5259, 0.4745, 0.8441], ["O", 0.1639, 0.329, 0.9636], ["Sc", 0.4283, 0.4633, 0.8865], ["Zn", 0.6849, 0.0083, 0.668], ["Zn", 0.9872, 0.6758, 0.8837], ["Zn", 0.9884, 0.6246, 0.9415], ["Zn", 0.8514, 0.3636, 0.6775], ["O", 0.3389, 0.1723, 0.6375], ["Zn", 0.4991, 0.676, 0.9386], ["Zn", 0.9751, 0.1675, 0.9381], ["O", 0.3416, 0.0088, 0.6868], ["Sc", 0.3614, 0.2514, 0.8332], ["O", 0.8358, 0.5248, 0.9116], ["O", 0.8464, 0.6809, 0.9624], ["O", 0.8328, 0.525, 0.696], ["O", 0.025, 0.3561, 0.6904], ["O", 0.3674, 0.8598, 0.8543], ["Zn", 0.1714, 0.9904, 0.6605], ["Zn", 0.9973, 0.1787, 0.6641], ["Zn", 0.4897, 0.4782, 0.7138], ["O", 0.2067, 0.6855, 0.6886], ["O", 0.904, 0.4728, 0.8575], ["O", 0.0922, 0.4794, 0.7961], ["O", 0.4967, 0.0134, 0.9624], ["Zn", 0.6881, 0.509, 0.6634], ["Sc", 0.667, 0.0014, 0.9344], ["O", 0.8363, 0.1623, 0.6385], ["Sc", 0.5025, 0.1941, 0.9361], ["O", 0.51, 0.8395, 0.6838], ["O", 0.1135, 0.7378, 0.7413], ["Sc", 0.7206, 0.4891, 0.846], ["O", 0.7533, 0.438, 0.8053], ["O", 0.5112, 0.5183, 0.9648], ["Zn", 0.028, 0.6701, 0.6996], ["O", 0.6695, 0.3372, 0.6386], ["Sc", 0.17, 0.5163, 0.6633], ["Zn", 0.008, 0.8754, 0.9429], ["O", 0.6924, 0.9829, 0.7552], ["Zn", 0.5157, 0.6781, 0.662], ["O", 0.3305, 0.5168, 0.9167], ["Sc", 0.9919, 0.2021, 0.7923], ["O", 0.0016, 0.493, 0.6383], ["O", 0.4353, 0.2657, 0.7906], ["Zn", 0.7696, 0.8693, 0.7736], ["Zn", 0.5393, 0.6764, 0.8357], ["O", 0.0258, 0.8685, 0.6929], ["Zn", 0.6858, 0.1227, 0.7314], ["O", 0.1939, 0.2844, 0.8097], ["Zn", 0.3475, 0.8467, 0.6604], ["Zn", 0.3426, 0.3549, 0.945], ["O", 0.0039, 0.0231, 0.964], ["Zn", 0.1575, 0.3454, 0.7188], ["Zn", 0.4075, 0.0998, 0.7642], ["O", 0.3682, 0.7039, 0.754], ["O", 0.0026, 0.3284, 0.9127], ["Sc", 0.3311, 0.331, 0.6644], ["O", 0.5786, 0.7385, 0.7946], ["O", 0.0084, 0.878, 0.9006], ["Zn", 0.9909, 0.8722, 0.8279], ["Sc", 0.6309, 0.1996, 0.8064], ["O", 0.1739, 0.3409, 0.6369], ["Sc", 0.194, 0.0523, 0.8842], ["O", 0.4987, 0.501, 0.637], ["O", 0.8581, 0.7113, 0.8536], ["O", 0.8032, 0.1724, 0.8128], ["O", 0.5019, 0.3429, 0.6865], ["Zn", 0.316, 0.7023, 0.8833], ["Zn", 0.1707, 0.6335, 0.7672], ["O", 0.6516, 0.8392, 0.9631], ["O", 0.3458, 0.5104, 0.6875], ["Zn", 0.6735, 0.5246, 0.9355], ["O", 0.0077, 0.0018, 0.6374], ["Sc", 0.0043, 0.0262, 0.7196], ["O", 0.3292, 0.677, 0.9632], ["O", 0.6774, 0.8522, 0.8559], ["O", 0.6595, 0.3434, 0.9633], ["O", 0.5455, 0.2106, 0.8455], ["O", 0.3277, 0.4159, 0.7446], ["Zn", 0.3776, 0.7195, 0.7126], ["Sc", 0.518, 0.1756, 0.6685], ["Zn", 0.9694, 0.5404, 0.8166], ["O", 0.4795, 0.8622, 0.9102], ["O", 0.2759, 0.2582, 0.8728], ["O", 0.8265, 0.0005, 0.9116], ["O", 0.5099, 0.0168, 0.6373], ["Sc", 0.4926, 0.0284, 0.8786], ["O", 0.6847, 0.1762, 0.6914], ["Sc", 0.8434, 0.8322, 0.6651], ["O", 0.0769, 0.759, 0.8055], ["Zn", 0.259, 0.2459, 0.769], ["Zn", 0.1555, 0.4883, 0.9361], ["O", 0.1556, 0.8311, 0.9625], ["Zn", 0.7888, 0.6611, 0.7222], ["Zn", 0.2254, 0.9216, 0.7191], ["O", 0.6575, 0.1697, 0.9078], ["O", 0.1507, 0.6817, 0.9081], ["O", 0.8932, 0.8383, 0.7471], ["Zn", 0.0512, 0.8393, 0.7689], ["O", 0.4897, 0.3562, 0.9159], ["O", 0.3388, 0.6675, 0.636], ["Zn", 0.7657, 0.0, 0.8306], ["O", 0.6195, 0.2217, 0.7587], ["O", 0.4414, 0.9893, 0.795], ["Sc", 0.8515, 0.3529, 0.8973], ["O", 0.817, 0.1551, 0.9639], ["Zn", 0.3164, 0.8321, 0.9379], ["Sc", 0.7884, 0.8249, 0.889], ["Zn", 0.6281, 0.4076, 0.7701], ["O", 0.6824, 0.8389, 0.6372], ["O", 0.6282, 0.6499, 0.9063], ["O", 0.674, 0.6662, 0.6879], ["O", 0.9177, 0.9857, 0.8058], ["O", 0.3528, 0.0456, 0.9044], ["O", 0.8333, 0.6739, 0.637], ["Zn", 0.2218, 0.4694, 0.8251], ["O", 0.1984, 0.0179, 0.8406], ["Zn", 0.5127, 0.8749, 0.7766], ["O", 0.3386, 0.1774, 0.9638]]}, "structure_after_r2scan": {"lattice_angstrom": [[9.228, 5.328, 0.0], [-9.228, 5.328, 0.0], [0.0, 0.0, 45.592]], "sites_fractional": [["Si", 0.9992, 0.497, 0.6023], ["Si", 0.1687, 0.8313, 0.6013], ["Si", 0.0018, 0.9981, 0.6011], ["Si", 0.1675, 0.3326, 0.6004], ["Si", 0.3344, 0.6648, 0.6002], ["Si", 0.3353, 0.1648, 0.6009], ["Si", 0.5006, 0.4987, 0.6009], ["Si", 0.6699, 0.8328, 0.6011], ["Si", 0.5027, 0.0012, 0.6013], ["Si", 0.6687, 0.332, 0.6023], ["Si", 0.8346, 0.6652, 0.601], ["Si", 0.8343, 0.1646, 0.6026], ["C", 0.1664, 0.6639, 0.5877], ["C", 0.3352, 0.9992, 0.5874], ["C", 0.1682, 0.1656, 0.5877], ["C", 0.3343, 0.4984, 0.5869], ["C", 0.5023, 0.8335, 0.5879], ["C", 0.5019, 0.3321, 0.5879], ["C", 0.6673, 0.6653, 0.5874], ["C", 0.8355, 0.9997, 0.5878], ["C", 0.6694, 0.1668, 0.588], ["C", 0.834, 0.4983, 0.5881], ["C", 0.0017, 0.8321, 0.5876], ["C", 0.9999, 0.3312, 0.5879], ["Si", 0.1661, 0.6659, 0.5461], ["Si", 0.3337, 0.9999, 0.546], ["Si", 0.1668, 0.1663, 0.546], ["Si", 0.3334, 0.4996, 0.5457], ["Si", 0.5005, 0.8335, 0.5461], ["Si", 0.5005, 0.333, 0.5461], ["Si", 0.6666, 0.6664, 0.5459], ["Si", 0.8337, 0.0001, 0.5461], ["Si", 0.6674, 0.1669, 0.5463], ["Si", 0.8334, 0.4994, 0.5463], ["Si", 0.0002, 0.833, 0.5461], ["Si", 0.9996, 0.3328, 0.5462], ["C", 0.1667, 0.5, 0.5322], ["C", 0.3333, 0.8333, 0.5322], ["C", 0.1667, 1.0, 0.5322], ["C", 0.3333, 0.3333, 0.5322], ["C", 0.5, 0.6667, 0.5322], ["C", 0.5, 0.1667, 0.5322], ["C", 0.6667, 0.5, 0.5322], ["C", 0.8333, 0.8333, 0.5322], ["C", 0.6667, 1.0, 0.5322], ["C", 0.8333, 0.3333, 0.5322], ["C", 0.0, 0.6667, 0.5322], ["C", 0.0, 0.1667, 0.5322], ["Si", 0.1667, 0.5, 0.4906], ["Si", 0.3333, 0.8333, 0.4906], ["Si", 0.1667, 1.0, 0.4906], ["Si", 0.3333, 0.3333, 0.4906], ["Si", 0.5, 0.6667, 0.4906], ["Si", 0.5, 0.1667, 0.4906], ["Si", 0.6667, 0.5, 0.4906], ["Si", 0.8333, 0.8333, 0.4906], ["Si", 0.6667, 1.0, 0.4906], ["Si", 0.8333, 0.3333, 0.4906], ["Si", 0.0, 0.6667, 0.4906], ["Si", 0.0, 0.1667, 0.4906], ["C", 0.1667, 0.6667, 0.4768], ["C", 0.3333, 0.0, 0.4768], ["C", 0.1667, 0.1667, 0.4768], ["C", 0.3333, 0.5, 0.4768], ["C", 0.5, 0.8333, 0.4768], ["C", 0.5, 0.3333, 0.4768], ["C", 0.6667, 0.6667, 0.4768], ["C", 0.8333, 0.0, 0.4768], ["C", 0.6667, 0.1667, 0.4768], ["C", 0.8333, 0.5, 0.4768], ["C", 0.0, 0.8333, 0.4768], ["C", 0.0, 0.3333, 0.4768], ["Si", 0.1667, 0.6667, 0.4354], ["Si", 0.3333, 0.0, 0.4354], ["Si", 0.1667, 0.1667, 0.4354], ["Si", 0.3333, 0.5, 0.4354], ["Si", 0.5, 0.8333, 0.4354], ["Si", 0.5, 0.3333, 0.4354], ["Si", 0.6667, 0.6667, 0.4354], ["Si", 0.8333, 0.0, 0.4354], ["Si", 0.6667, 0.1667, 0.4354], ["Si", 0.8333, 0.5, 0.4354], ["Si", 0.0, 0.8333, 0.4354], ["Si", 0.0, 0.3333, 0.4354], ["C", 1.0, 0.5, 0.4217], ["C", 0.1667, 0.8333, 0.4217], ["C", 0.0, 0.0, 0.4217], ["C", 0.1667, 0.3333, 0.4217], ["C", 0.3333, 0.6667, 0.4217], ["C", 0.3333, 0.1667, 0.4217], ["C", 0.5, 0.5, 0.4217], ["C", 0.6667, 0.8333, 0.4217], ["C", 0.5, 1.0, 0.4217], ["C", 0.6667, 0.3333, 0.4217], ["C", 0.8333, 0.6667, 0.4217], ["C", 0.8333, 0.1667, 0.4217], ["Si", 1.0, 0.5, 0.3802], ["Si", 0.1667, 0.8333, 0.3802], ["Si", 0.0, 0.0, 0.3802], ["Si", 0.1667, 0.3333, 0.3802], ["Si", 0.3333, 0.6667, 0.3802], ["Si", 0.3333, 0.1667, 0.3802], ["Si", 0.5, 0.5, 0.3802], ["Si", 0.6667, 0.8333, 0.3802], ["Si", 0.5, 1.0, 0.3802], ["Si", 0.6667, 0.3333, 0.3802], ["Si", 0.8333, 0.6667, 0.3802], ["Si", 0.8333, 0.1667, 0.3802], ["C", 0.1667, 0.6667, 0.3663], ["C", 0.3333, 0.0, 0.3663], ["C", 0.1667, 0.1667, 0.3663], ["C", 0.3333, 0.5, 0.3663], ["C", 0.5, 0.8333, 0.3663], ["C", 0.5, 0.3333, 0.3663], ["C", 0.6667, 0.6667, 0.3663], ["C", 0.8333, 0.0, 0.3663], ["C", 0.6667, 0.1667, 0.3663], ["C", 0.8333, 0.5, 0.3663], ["C", 0.0, 0.8333, 0.3663], ["C", 0.0, 0.3333, 0.3663], ["H", 0.1667, 0.6667, 0.3429], ["H", 0.3333, 0.0, 0.3429], ["H", 0.1667, 0.1667, 0.3429], ["H", 0.3333, 0.5, 0.3429], ["H", 0.5, 0.8333, 0.3429], ["H", 0.5, 0.3333, 0.3429], ["H", 0.6667, 0.6667, 0.3429], ["H", 0.8333, 0.0, 0.3429], ["H", 0.6667, 0.1667, 0.3429], ["H", 0.8333, 0.5, 0.3429], ["H", 0.0, 0.8333, 0.3429], ["H", 0.0, 0.3333, 0.3429], ["Si", 0.0, 0.497, 0.0004], ["Si", 0.1634, 0.8328, 0.9996], ["Si", 0.9987, 0.0056, 1.0], ["Si", 0.1649, 0.3326, 0.0], ["Si", 0.3303, 0.6685, 0.9993], ["Si", 0.3317, 0.1661, 0.0006], ["Si", 0.5005, 0.5035, 0.0005], ["Si", 0.6628, 0.8339, 0.9991], ["Si", 0.4976, 0.0018, 0.9993], ["Si", 0.6644, 0.3355, 0.9991], ["Si", 0.8336, 0.6686, 0.9992], ["Si", 0.828, 0.1649, 0.9997], ["C", 0.1645, 0.6672, 0.0136], ["C", 0.3307, 0.9987, 0.0134], ["C", 0.1663, 0.1679, 0.014], ["C", 0.3316, 0.5016, 0.0132], ["C", 0.4976, 0.8348, 0.0132], ["C", 0.4986, 0.335, 0.0138], ["C", 0.6677, 0.6693, 0.0131], ["C", 0.8301, 0.9996, 0.0135], ["C", 0.6639, 0.1684, 0.0132], ["C", 0.8331, 0.5012, 0.0128], ["C", 0.9986, 0.8363, 0.0129], ["C", 0.9975, 0.3302, 0.0136], ["Si", 0.1665, 0.667, 0.055], ["Si", 0.3328, 0.9993, 0.055], ["Si", 0.1666, 0.167, 0.0553], ["Si", 0.3328, 0.5002, 0.0549], ["Si", 0.4995, 0.8337, 0.0548], ["Si", 0.4998, 0.3336, 0.0551], ["Si", 0.6672, 0.6673, 0.0549], ["Si", 0.8324, 0.9996, 0.0549], ["Si", 0.666, 0.1669, 0.0548], ["Si", 0.833, 0.5001, 0.0547], ["Si", 0.9997, 0.8338, 0.0548], ["Si", 0.9994, 0.3323, 0.0551], ["C", 0.1667, 0.5, 0.0689], ["C", 0.3333, 0.8333, 0.0689], ["C", 0.1667, 1.0, 0.0689], ["C", 0.3333, 0.3333, 0.0689], ["C", 0.5, 0.6667, 0.0689], ["C", 0.5, 0.1667, 0.0689], ["C", 0.6667, 0.5, 0.0689], ["C", 0.8333, 0.8333, 0.0689], ["C", 0.6667, 1.0, 0.0689], ["C", 0.8333, 0.3333, 0.0689], ["C", 0.0, 0.6667, 0.0689], ["C", 0.0, 0.1667, 0.0689], ["Si", 0.1667, 0.5, 0.1105], ["Si", 0.3333, 0.8333, 0.1105], ["Si", 0.1667, 1.0, 0.1105], ["Si", 0.3333, 0.3333, 0.1105], ["Si", 0.5, 0.6667, 0.1105], ["Si", 0.5, 0.1667, 0.1105], ["Si", 0.6667, 0.5, 0.1105], ["Si", 0.8333, 0.8333, 0.1105], ["Si", 0.6667, 1.0, 0.1105], ["Si", 0.8333, 0.3333, 0.1105], ["Si", 0.0, 0.6667, 0.1105], ["Si", 0.0, 0.1667, 0.1105], ["C", 0.1667, 0.6667, 0.1243], ["C", 0.3333, 0.0, 0.1243], ["C", 0.1667, 0.1667, 0.1243], ["C", 0.3333, 0.5, 0.1243], ["C", 0.5, 0.8333, 0.1243], ["C", 0.5, 0.3333, 0.1243], ["C", 0.6667, 0.6667, 0.1243], ["C", 0.8333, 0.0, 0.1243], ["C", 0.6667, 0.1667, 0.1243], ["C", 0.8333, 0.5, 0.1243], ["C", 0.0, 0.8333, 0.1243], ["C", 0.0, 0.3333, 0.1243], ["Si", 0.1667, 0.6667, 0.1657], ["Si", 0.3333, 0.0, 0.1657], ["Si", 0.1667, 0.1667, 0.1657], ["Si", 0.3333, 0.5, 0.1657], ["Si", 0.5, 0.8333, 0.1657], ["Si", 0.5, 0.3333, 0.1657], ["Si", 0.6667, 0.6667, 0.1657], ["Si", 0.8333, 0.0, 0.1657], ["Si", 0.6667, 0.1667, 0.1657], ["Si", 0.8333, 0.5, 0.1657], ["Si", 0.0, 0.8333, 0.1657], ["Si", 0.0, 0.3333, 0.1657], ["C", 1.0, 0.5, 0.1794], ["C", 0.1667, 0.8333, 0.1794], ["C", 0.0, 0.0, 0.1794], ["C", 0.1667, 0.3333, 0.1794], ["C", 0.3333, 0.6667, 0.1794], ["C", 0.3333, 0.1667, 0.1794], ["C", 0.5, 0.5, 0.1794], ["C", 0.6667, 0.8333, 0.1794], ["C", 0.5, 1.0, 0.1794], ["C", 0.6667, 0.3333, 0.1794], ["C", 0.8333, 0.6667, 0.1794], ["C", 0.8333, 0.1667, 0.1794], ["Si", 1.0, 0.5, 0.2209], ["Si", 0.1667, 0.8333, 0.2209], ["Si", 0.0, 0.0, 0.2209], ["Si", 0.1667, 0.3333, 0.2209], ["Si", 0.3333, 0.6667, 0.2209], ["Si", 0.3333, 0.1667, 0.2209], ["Si", 0.5, 0.5, 0.2209], ["Si", 0.6667, 0.8333, 0.2209], ["Si", 0.5, 1.0, 0.2209], ["Si", 0.6667, 0.3333, 0.2209], ["Si", 0.8333, 0.6667, 0.2209], ["Si", 0.8333, 0.1667, 0.2209], ["C", 0.1667, 0.6667, 0.2347], ["C", 0.3333, 0.0, 0.2347], ["C", 0.1667, 0.1667, 0.2347], ["C", 0.3333, 0.5, 0.2347], ["C", 0.5, 0.8333, 0.2347], ["C", 0.5, 0.3333, 0.2347], ["C", 0.6667, 0.6667, 0.2347], ["C", 0.8333, 0.0, 0.2347], ["C", 0.6667, 0.1667, 0.2347], ["C", 0.8333, 0.5, 0.2347], ["C", 0.0, 0.8333, 0.2347], ["C", 0.0, 0.3333, 0.2347], ["H", 0.1667, 0.6667, 0.2582], ["H", 0.3333, 0.0, 0.2582], ["H", 0.1667, 0.1667, 0.2582], ["H", 0.3333, 0.5, 0.2582], ["H", 0.5, 0.8333, 0.2582], ["H", 0.5, 0.3333, 0.2582], ["H", 0.6667, 0.6667, 0.2582], ["H", 0.8333, 0.0, 0.2582], ["H", 0.6667, 0.1667, 0.2582], ["H", 0.8333, 0.5, 0.2582], ["H", 0.0, 0.8333, 0.2582], ["H", 0.0, 0.3333, 0.2582], ["O", 0.1588, 0.1726, 0.6908], ["O", 0.6133, 0.5316, 0.7479], ["O", 0.0082, 0.4869, 0.9649], ["Zn", 0.4554, 0.5666, 0.7657], ["O", 0.033, 0.1647, 0.7505], ["O", 0.1776, 0.8348, 0.6369], ["O", 0.852, 0.9911, 0.6897], ["O", 0.3336, 0.553, 0.8525], ["O", 0.2027, 0.0143, 0.7517], ["Zn", 0.263, 0.8662, 0.8238], ["O", 0.5203, 0.4542, 0.8456], ["O", 0.1655, 0.3269, 0.9634], ["Sc", 0.4157, 0.4473, 0.8864], ["Zn", 0.6792, 0.9967, 0.6675], ["Zn", 0.9809, 0.6682, 0.8848], ["Zn", 0.9752, 0.6098, 0.9414], ["Zn", 0.8444, 0.3453, 0.6746], ["O", 0.3364, 0.1656, 0.6376], ["Zn", 0.4917, 0.6719, 0.938], ["Zn", 0.9698, 0.1574, 0.9382], ["O", 0.3363, 0.9979, 0.6873], ["Sc", 0.3538, 0.2268, 0.834], ["O", 0.8236, 0.5096, 0.9105], ["O", 0.8429, 0.6728, 0.9622], ["O", 0.8247, 0.507, 0.6953], ["O", 0.0206, 0.3426, 0.69], ["O", 0.3459, 0.8325, 0.8568], ["Zn", 0.1684, 0.9837, 0.6608], ["Zn", 0.9933, 0.1656, 0.6634], ["Zn", 0.4782, 0.454, 0.7145], ["O", 0.202, 0.6755, 0.6886], ["O", 0.8914, 0.4486, 0.8566], ["O", 0.0777, 0.4538, 0.7945], ["O", 0.4948, 0.0086, 0.9627], ["Zn", 0.6836, 0.4994, 0.6626], ["Sc", 0.6638, 0.9945, 0.9356], ["O", 0.8336, 0.1596, 0.639], ["Sc", 0.4987, 0.1837, 0.9366], ["O", 0.5046, 0.8274, 0.6841], ["O", 0.0999, 0.7116, 0.7406], ["Sc", 0.7208, 0.4831, 0.8467], ["O", 0.7394, 0.4175, 0.8059], ["O", 0.5036, 0.5118, 0.9643], ["Zn", 0.0183, 0.6538, 0.6969], ["O", 0.6668, 0.3289, 0.6388], ["Sc", 0.1645, 0.506, 0.6629], ["Zn", 0.0027, 0.866, 0.9442], ["O", 0.6868, 0.9694, 0.7564], ["Zn", 0.5125, 0.669, 0.6616], ["O", 0.3225, 0.5277, 0.9125], ["Sc", 0.9763, 0.1754, 0.7917], ["O", 0.9986, 0.4874, 0.6384], ["O", 0.4233, 0.244, 0.7909], ["Zn", 0.7597, 0.847, 0.7725], ["Zn", 0.5278, 0.6534, 0.8352], ["O", 0.019, 0.8522, 0.6924], ["Zn", 0.678, 0.1053, 0.7312], ["O", 0.1775, 0.2564, 0.8094], ["Zn", 0.3432, 0.8373, 0.6602], ["Zn", 0.3382, 0.3375, 0.947], ["O", 0.0022, 0.0194, 0.9638], ["Zn", 0.1489, 0.3265, 0.7185], ["Zn", 0.3965, 0.0758, 0.7655], ["O", 0.3589, 0.6827, 0.7533], ["O", 0.9987, 0.3173, 0.9126], ["Sc", 0.3275, 0.3224, 0.6637], ["O", 0.5698, 0.7162, 0.794], ["O", 0.9992, 0.8649, 0.9017], ["Zn", 0.9856, 0.8545, 0.8276], ["Sc", 0.6198, 0.1781, 0.8074], ["O", 0.1716, 0.335, 0.637], ["Sc", 0.1864, 0.0335, 0.885], ["O", 0.4952, 0.4946, 0.6371], ["O", 0.8547, 0.6996, 0.8545], ["O", 0.7925, 0.1512, 0.8137], ["O", 0.4956, 0.3303, 0.6862], ["Zn", 0.3033, 0.6736, 0.8845], ["Zn", 0.1581, 0.6054, 0.7653], ["O", 0.6491, 0.8327, 0.9631], ["O", 0.3403, 0.4991, 0.6885], ["Zn", 0.6655, 0.515, 0.9358], ["O", 0.0039, 0.996, 0.6377], ["Sc", 0.9986, 0.0071, 0.7189], ["O", 0.3252, 0.6706, 0.9631], ["O", 0.6641, 0.8291, 0.8556], ["O", 0.6548, 0.3382, 0.9631], ["O", 0.5229, 0.1752, 0.8456], ["O", 0.3167, 0.3926, 0.7451], ["Zn", 0.3713, 0.6964, 0.7117], ["Sc", 0.5124, 0.1635, 0.6683], ["Zn", 0.9567, 0.5123, 0.8157], ["O", 0.4762, 0.8516, 0.9114], ["O", 0.2667, 0.2384, 0.873], ["O", 0.8187, 0.9907, 0.9112], ["O", 0.5068, 0.0089, 0.6375], ["Sc", 0.4819, 0.0043, 0.8799], ["O", 0.6778, 0.1615, 0.6915], ["Sc", 0.8384, 0.8217, 0.6643], ["O", 0.0639, 0.7362, 0.8055], ["Zn", 0.2449, 0.2193, 0.7689], ["Zn", 0.1505, 0.4793, 0.9365], ["O", 0.1529, 0.8267, 0.9628], ["Zn", 0.7786, 0.6408, 0.7214], ["Zn", 0.2189, 0.8955, 0.7187], ["O", 0.6503, 0.1582, 0.9076], ["O", 0.1373, 0.67, 0.9089], ["O", 0.8848, 0.8175, 0.7466], ["Zn", 0.0409, 0.8135, 0.7682], ["O", 0.4736, 0.3418, 0.9165], ["O", 0.3345, 0.6591, 0.6363], ["Zn", 0.7543, 0.9751, 0.8298], ["O", 0.6088, 0.1985, 0.7597], ["O", 0.4306, 0.9642, 0.7961], ["Sc", 0.8453, 0.3383, 0.8969], ["O", 0.8147, 0.1505, 0.9639], ["Zn", 0.3079, 0.8246, 0.9378], ["Sc", 0.7789, 0.8127, 0.8896], ["Zn", 0.6167, 0.3847, 0.7702], ["O", 0.6795, 0.8335, 0.6374], ["O", 0.6202, 0.6367, 0.9067], ["O", 0.6708, 0.6557, 0.6874], ["O", 0.9069, 0.9623, 0.8053], ["O", 0.3445, 0.0277, 0.9058], ["O", 0.8308, 0.6666, 0.6369], ["Zn", 0.2092, 0.4419, 0.8232], ["O", 0.1897, 0.9966, 0.8412], ["Zn", 0.5026, 0.854, 0.7763], ["O", 0.3358, 0.1663, 0.9645]]}, "definitions": "The barrier for holes is the channel's valence edge less the insulator's, and that for electrons is the insulator's conduction edge less the channel's. By our own rule, the glass's valence edge passes over one filled level for every 20 anions, which in oxides usually puts it 0.2 to 0.7 eV under the highest, and with nitrogen can put it further. Its conduction edge passes over up to as many empty levels that are spread over fewer than ten atoms.", "run_times": ["r²SCAN and HSE06 on the channel's crystal (8 atoms): 8 s on 16 vCPUs (Intel Xeon).", "melt, quench and vibrations of the glass with PET-MAD, 6 runs (129 atoms): 2,349 to 2,525 s each on 4 vCPUs (AMD EPYC).", "r²SCAN relaxation of the glass in the DFT code, 6 runs (129 atoms): 140 to 908 s each on 16 vCPUs (AMD EPYC, Intel Xeon).", "levels of the glass in the DFT code, once with HSE06 and twice with dielectric-dependent PBE0, 6 runs (129 atoms): 448 to 1,075 s each on 16 vCPUs (AMD EPYC, Intel Xeon).", "melt and quench of the insulator on the channel with PET-MAD, 10 runs (296 atoms): 788 to 2,627 s each on 16 vCPUs (AMD EPYC, Intel Xeon).", "r²SCAN relaxation of the stack in the DFT code, 10 runs (392 atoms): 225 to 623 s each on 16 vCPUs (AMD EPYC, Intel Xeon)."]}